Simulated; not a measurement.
{"formula": "Ba2Ti4O9F2", "space_group": "C2/m", "property": "point defect", "of": {"defect": "N on O's site", "site": ["O", "4i", 0.3536, 0, 0.4359]}, "method": {"name": "r²SCAN supercell at one k-point, searched from several starting structures in PBEsol, corrected for its size, and set against HSE06's band edges", "program": "VASP 6.6.1, with our DFT code for the band edges and the permittivity, and pydefect 0.10.1 for the correction", "known_error": "Twenty-four acceptors' levels were 0.26 eV from measured ones on average, and mostly too deep; formation energies were 0.5 eV off for Schottky and Frenkel pairs, nearly all in halides, and a like calculation of neutral oxygen vacancies was 0.8 eV off."}, "notes": ["Charges from +1 to −1 were calculated, in a supercell of 85 atoms whose images lie 10.4 Å apart. There, at one mean-value k-point, away from Γ, VASP relaxed ten defect structures with PBEsol, and then, with r²SCAN, the best at each charge that the defect held. A relaxation stops, often at its first step in the second functional, once it is predicted to gain under 4 meV more in the first or 8 meV in the second, and that gain is counted. One that runs out of steps may have up to 50 meV left. The size correction (after Kumagai and Oba) uses a static permittivity of 23 to 61 by axis. Of three sites it is on the one that is lowest at a charge of −1, by 0.32 and 0.50 eV in PBEsol. Its other charges were started only there, and on another site its levels may differ. Of the five sites that O has, only three were calculated.", "F₂, N₂ and O₂ are taken as no richer than at 1000 K and 1 bar, and all else is at 0 K.", "The remaining notes are on the crystal's structure and ground state.", "The gap in r²SCAN is typically 20 to 30% too narrow, by our tests."], "caution": "Some of these results are doubtful; see the notes after them.", "structure": {"cell": {"a": 14.779, "b": 3.906, "c": 10.372, "beta": 133.64}, "sites": [["Ba", "4i", 0.4267, 0, 0.1461], ["Ti", "4i", 0.1182, 0, 0.5467], ["Ti", "4i", 0.1665, 0, 0.2333], ["O", "2a", 0, 0, 0], ["O", "4i", 0.0618, 0, 0.6602], ["O", "4i", 0.1194, 0, 0.35], ["O", "4i", 0.3045, 0, 0.7565], ["O", "4i", 0.3536, 0, 0.4359], ["F", "4i", 0.2154, 0, 0.0759]], "relaxed_in": "r²SCAN", "starting_structure": "a guess, made by putting other elements into another crystal's structure, and relaxing or resizing it with learned potentials"}, "values": {"host_band_gap_eV": 4.11, "stable_charges": [1, 0, -1], "transition_levels": [{"charges": "+1/0", "above_valence_band_eV": 0.71, "below_conduction_band_eV": 3.4}, {"charges": "0/-1", "above_valence_band_eV": 1.96, "below_conduction_band_eV": 2.16}], "formation_energy_with_fermi_level_at_valence_band_top_eV": {"+1": 1.54, "0": 2.25, "-1": 4.21}, "formation_energy_with_fermi_level_in_mid_gap_eV": 2.15, "growth_for_these_energies": {"favours_the_defect": "most", "chemical_potentials_from_elements_at_0_K_eV": {"N": -1.03, "O": -3.57}, "in_equilibrium_with": ["N₂ gas at 1000 K and 1 bar", "solid Ba₂Ti₉O₂₀ from the Materials Project", "solid Ba₄Ti₁₃O₃₀ from the Materials Project", "solid TiN from the Materials Project"]}, "unpaired_electrons": {"+1": 0, "0": 1, "-1": 0}, "capture_of_a_carrier": {"charge_before": 0, "captures": "electron", "zero_phonon_line_eV": 2.16, "relaxation_energy_eV": 1.17, "mean_phonon_energy_meV": 64, "huang_rhys_factor": 18.3, "classical_barrier_to_nonradiative_capture_eV": 0.21, "emission_peak_if_radiative_eV": 0.98, "emission_width_at_300_K_eV": 0.7}}, "ground_state": {"method": "r²SCAN", "program": "our DFT code", "energy_above_hull_meV_per_atom": 2, "magnetic_order": "none"}, "notes_on_the_results": {"notes": ["Aligned by the mean electrostatic potential, HSE06's valence-band top lies 0.70 eV below r²SCAN's, and its conduction-band bottom 0.52 eV above r²SCAN's, whose gap is 2.90 eV with the supercell's settings. Unless it is said below, a deep level stays put while those edges move, so its depth changes by that edge's shift.", "At a charge of −1, it has 3 Ti at 1.90 to 1.97 Å, where O had 3 Ti at 1.98 to 2.01 Å. At a charge of 0, with one unpaired electron and 65% of the atoms' spin on one N, it has 3 Ti at 2.02 to 2.08 Å, where O had 3 Ti at 1.98 to 2.01 Å. At a charge of +1, it has 3 Ti at 2.06 to 2.14 Å, where O had 3 Ti at 1.98 to 2.01 Å.", "These energies put the crystal 2 meV per atom above its competing phases of other formulas, which is within the functional's error, so it is taken as level with them, which narrows the chemical potentials' range or fixes them.", "At a charge of 0 the defect can capture an electron from the conduction-band bottom, which frees 2.16 eV. The atoms then move, by 2.0 amu^½ Å in mass-weighted distance, and give 1.17 eV to phonons, so the emission peaks at 0.98 eV. Of that relaxation, 0.33 eV is the correction for the cell's size, mostly for the ions' polarisation beyond it. The motion and its forces are only those within the cell. By the forces that set off that motion, the phonons' mean energy is 64 meV, and so the Huang–Rhys factor is 18. That makes the band 0.65 eV wide at half its height in the cold, and 0.70 eV at 300 K. The two states' parabolas cross 0.21 eV up, which is the classical barrier to capture without light. Any error in HSE06's gap passes into these energies. Stiff modes rule the phonons' mean energy, so the Huang–Rhys factor is a lower bound. The electron is taken from its band's edge, though by this method it first traps itself in this crystal, by 0.30 eV, which would lower the zero-phonon line by as much. In our tests in GaN, this method's emission peaks were 0.15 to 0.9 eV too low.", "By this method, the last hole at a charge of +1 is bound hardly more deeply, if at all, than one that traps itself in the perfect crystal, which gains 0.68 eV with its self-interaction avoided. So it may belong or pass to the host, and that charge may not be stable. Only the nearest neighbours are listed, so longer bonds may be left out. In such a compound of Ti, HSE06's gap may be too wide as well as too narrow, and the levels' depths err with it. The edges' error also passes into the formation energies of charged states, and of those with a shallow or localised carrier."]}, "run_times": {"this_property": ["Our DFT code, r²SCAN single point (17 atoms, 48 k-points): 12 s on 4 vCPUs (Intel Xeon).", "Our DFT code, HSE06 single point with band energies (17 atoms, 60 k-points, bands at 6 k-points): 3.1 min on 16 vCPUs (Intel Xeon).", "Our DFT code, r²SCAN single point with band energies (17 atoms, 81 k-points, bands at 4 k-points): 19 s on 4 vCPUs (AMD EPYC).", "Our DFT code, r²SCAN DFPT Γ-point phonons, permittivity and Born charges with their ground state (17 atoms, 48 k-points, further k-points of its own for the field's response): 38 s on 16 vCPUs (Intel Xeon).", "pydefect, finite-size charge corrections, 19 runs: 2 to 4 s each on 4 vCPUs, summing to 57 s.", "Its runs, timed or not, include those on the perfect crystal, and any on an element, but not those behind its hull of competing phases."]}}